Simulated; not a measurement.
{"material": "amorphous Ti₀.₈Nb₀.₂O₂.₁ on GaN", "family": "amorphous insulators on GaN and silicon carbide", "design": {"channel": "GaN", "host": "Ti", "guest": "Nb", "share": 0.2, "nitrogen": 0}, "what": "one cell of amorphous Ti₀.₈Nb₀.₂O₂.₁", "formula": "Nb6Ti24O63", "method": "Quenched from the melt with the learned potential PET-MAD, which also gave the vibrations, and relaxed with its cell in r²SCAN (our DFT code). The gap with vibrations is from one snapshot, so its difference from the gap at rest is noisy. A gap is at Γ. It passes over one filled level for every 20 anions, and up to as many empty ones that are spread over fewer than ten atoms. The optical permittivity is from r²SCAN in VASP.", "check_against_measurements": {"summary": "Barriers for holes were compared with 18 photoemission values from three groups, mostly of simple oxides on GaN. A change of insulator within one group's values was 0.63 eV off, against 1.03 eV for predicting no change, but among the metal oxides alone it was hardly better than predicting no change. Barriers for electrons failed the same check (1.6 eV off, no better than no change), and oxynitrides, the interface's own dipole and the other properties are unchecked.", "properties": {"barrier for holes": {"bar": "missed, with an error in a change of 0.63 eV, where 0.5 was allowed and predicting no change gives 1.03", "least_change_taken_as_resolved": "0.65 eV"}}, "failed": {"barrier for electrons": "an error in a change of 1.63 eV, against a bar of 0.50 and 1.60 for predicting no change"}}, "known_limit": "Against 12 measured cases on GaN and SiC, ten of this method's conduction edges were within about 0.8 eV, as often high as low. MgO's was about 3 eV too low, and that of an oxide of Al and Ti 1.5 eV too high. So a change in the barrier for electrons between insulators was no better than predicting none.", "caveats": ["By our own rule, a cell is partly crystallised if its cations' strongest Bragg peak is over half a perfect crystal's. Glassy ones have 0.15 to 0.4 of it, and some lie between.", "The hybrid's gaps of these glasses can miss those of real films by about 2 eV either way. Silica's is 9.9 eV against a measured 8.9 (Afanas'ev and Stesmans, 2000), and MgO's barriers on GaN are 2.3 eV for holes and 0.1 for electrons, against a measured 1.2 and 2.8 (Supardan and colleagues, 2019)."], "quench_ps": 14.4, "partly_crystallised": false, "density_g_cm3": 3.58, "optical_permittivity_zz": 4.769, "gap_ev": {"r2scan": 3.427, "hse06": 4.577, "dielectric_dependent_pbe0": 4.963, "dielectric_dependent_pbe0_with_vibrations": 4.696}, "cations": {"Nb": {"anions_around": 5.833, "median_bond_angstrom": 1.957}, "Ti": {"anions_around": 5.25, "median_bond_angstrom": 1.908}}, "largest_force_left_ev_angstrom": 0.044, "structure_from_learned_potential": {"lattice_angstrom": [[10.79, 0.0, 0.0], [0.0, 10.79, 0.0], [0.0, 0.0, 10.79]], "sites_fractional": [["O", 0.0411, 0.9894, 0.7274], ["Nb", 0.7711, 0.957, 0.5435], ["O", 0.3402, 0.111, 0.0057], ["O", 0.7151, 0.3066, 0.6174], ["O", 0.1357, 0.1221, 0.5395], ["O", 0.252, 0.586, 0.7931], ["O", 0.2216, 0.1188, 0.3208], ["O", 0.8928, 0.0375, 0.4456], ["Ti", 0.6353, 0.08, 0.2885], ["Ti", 0.3532, 0.0743, 0.2018], ["Ti", 0.6147, 0.5648, 0.4786], ["Ti", 0.9658, 0.496, 0.0808], ["O", 0.37, 0.9271, 0.5484], ["O", 0.6302, 0.5573, 0.3133], ["O", 0.0577, 0.4255, 0.2169], ["Ti", 0.0486, 0.4841, 0.3984], ["Ti", 0.9018, 0.0149, 0.8226], ["Nb", 0.1865, 0.0787, 0.9309], ["O", 0.967, 0.6274, 0.3549], ["O", 0.9739, 0.6639, 0.1053], ["O", 0.0011, 0.1817, 0.27], ["O", 0.397, 0.5867, 0.1316], ["O", 0.6334, 0.3981, 0.831], ["Nb", 0.6875, 0.5469, 0.9018], ["O", 0.5932, 0.9671, 0.5728], ["Ti", 0.4443, 0.2812, 0.0374], ["Ti", 0.1743, 0.9553, 0.6303], ["Ti", 0.8514, 0.7238, 0.7527], ["O", 0.6434, 0.1989, 0.3997], ["O", 0.5591, 0.3987, 0.094], ["O", 0.9297, 0.2978, 0.0301], ["O", 0.0147, 0.704, 0.7936], ["Ti", 0.9444, 0.1535, 0.1059], ["Ti", 0.5591, 0.5527, 0.161], ["O", 0.7945, 0.0579, 0.6788], ["Ti", 0.3214, 0.7582, 0.1546], ["O", 0.6866, 0.7132, 0.8247], ["O", 0.8012, 0.4954, 0.0229], ["Ti", 0.1668, 0.749, 0.8477], ["O", 0.4331, 0.8155, 0.0309], ["O", 0.9881, 0.0483, 0.9727], ["O", 0.2374, 0.6857, 0.9995], ["O", 0.2838, 0.9306, 0.1744], ["O", 0.186, 0.3495, 0.3907], ["Ti", 0.5637, 0.7982, 0.9411], ["O", 0.0657, 0.474, 0.9529], ["O", 0.8266, 0.5473, 0.7804], ["O", 0.4936, 0.6011, 0.8882], ["O", 0.636, 0.6612, 0.0543], ["O", 0.1315, 0.1709, 0.0864], ["Ti", 0.0072, 0.3394, 0.8612], ["O", 0.653, 0.9227, 0.0127], ["Ti", 0.6593, 0.0853, 0.0234], ["Ti", 0.8507, 0.4206, 0.6353], ["O", 0.554, 0.7208, 0.512], ["O", 0.4662, 0.0216, 0.3271], ["O", 0.7569, 0.5457, 0.5591], ["O", 0.5337, 0.1279, 0.1485], ["O", 0.5507, 0.1721, 0.6967], ["O", 0.0124, 0.9174, 0.2509], ["O", 0.5047, 0.9116, 0.8047], ["Nb", 0.494, 0.8655, 0.4311], ["Ti", 0.6877, 0.2419, 0.7918], ["O", 0.9389, 0.3989, 0.4896], ["O", 0.8528, 0.8655, 0.8514], ["Ti", 0.2496, 0.2405, 0.5089], ["Nb", 0.0561, 0.0286, 0.3769], ["Ti", 0.1795, 0.4946, 0.6651], ["O", 0.8594, 0.3009, 0.7808], ["Ti", 0.1637, 0.2728, 0.2299], ["O", 0.116, 0.8979, 0.477], ["O", 0.6739, 0.9273, 0.3686], ["O", 0.146, 0.5606, 0.5178], ["Ti", 0.3453, 0.5562, 0.944], ["O", 0.4306, 0.7763, 0.2998], ["O", 0.0275, 0.4343, 0.711], ["Ti", 0.5613, 0.2677, 0.5351], ["O", 0.5192, 0.427, 0.5145], ["O", 0.7698, 0.1048, 0.1622], ["O", 0.26, 0.3533, 0.6344], ["O", 0.409, 0.1844, 0.5162], ["O", 0.2262, 0.8148, 0.706], ["Nb", 0.4527, 0.0191, 0.6886], ["O", 0.8311, 0.8068, 0.5996], ["O", 0.1177, 0.22, 0.84], ["Ti", 0.0258, 0.7396, 0.2446], ["O", 0.1784, 0.9077, 0.9276], ["O", 0.3323, 0.2681, 0.1815], ["O", 0.2894, 0.0587, 0.7466], ["O", 0.7736, 0.1249, 0.901], ["O", 0.1854, 0.7086, 0.247], ["O", 0.3479, 0.3846, 0.9516], ["O", 0.5612, 0.1983, 0.9291]]}, "structure_after_r2scan": {"lattice_angstrom": [[10.785, 0.051, -0.029], [0.051, 10.722, -0.032], [-0.029, -0.032, 10.887]], "sites_fractional": [["O", 0.0374, 0.9861, 0.7233], ["Nb", 0.7713, 0.9581, 0.5442], ["O", 0.3431, 0.1122, 0.0054], ["O", 0.7154, 0.3043, 0.6188], ["O", 0.1347, 0.1229, 0.5399], ["O", 0.2517, 0.5844, 0.7946], ["O", 0.2236, 0.1194, 0.3236], ["O", 0.8944, 0.0346, 0.4472], ["Ti", 0.6369, 0.0771, 0.2883], ["Ti", 0.3541, 0.077, 0.2021], ["Ti", 0.612, 0.5617, 0.4753], ["Ti", 0.9653, 0.4957, 0.0828], ["O", 0.3702, 0.9262, 0.5466], ["O", 0.6306, 0.5579, 0.3118], ["O", 0.0579, 0.4263, 0.2203], ["Ti", 0.0502, 0.4856, 0.4021], ["Ti", 0.9008, 0.0162, 0.8207], ["Nb", 0.1887, 0.0796, 0.9326], ["O", 0.9691, 0.6311, 0.359], ["O", 0.9701, 0.6644, 0.1085], ["O", 0.0023, 0.1825, 0.2707], ["O", 0.3969, 0.5889, 0.1292], ["O", 0.6325, 0.3993, 0.8284], ["Nb", 0.6856, 0.5482, 0.9005], ["O", 0.5927, 0.9678, 0.5707], ["Ti", 0.4441, 0.2815, 0.0389], ["Ti", 0.1736, 0.9537, 0.6305], ["Ti", 0.8502, 0.7258, 0.7535], ["O", 0.6466, 0.1943, 0.4019], ["O", 0.5611, 0.3996, 0.0939], ["O", 0.9319, 0.2964, 0.0336], ["O", 0.0143, 0.7039, 0.7908], ["Ti", 0.9464, 0.1509, 0.1064], ["Ti", 0.5598, 0.5543, 0.1595], ["O", 0.7919, 0.0606, 0.6788], ["Ti", 0.3202, 0.7602, 0.1537], ["O", 0.685, 0.7148, 0.826], ["O", 0.8043, 0.4956, 0.0165], ["Ti", 0.1663, 0.7483, 0.8455], ["O", 0.4301, 0.8143, 0.0273], ["O", 0.9893, 0.0508, 0.9681], ["O", 0.2342, 0.6862, 0.9988], ["O", 0.283, 0.9333, 0.1714], ["O", 0.1871, 0.3494, 0.3916], ["Ti", 0.5612, 0.8021, 0.9384], ["O", 0.0654, 0.4748, 0.9565], ["O", 0.8244, 0.5483, 0.7762], ["O", 0.4929, 0.6026, 0.8872], ["O", 0.6361, 0.6603, 0.0526], ["O", 0.1334, 0.1652, 0.0909], ["Ti", 0.0065, 0.3409, 0.8624], ["O", 0.6496, 0.924, 0.0154], ["Ti", 0.6591, 0.0877, 0.0251], ["Ti", 0.8497, 0.4201, 0.6359], ["O", 0.5514, 0.7186, 0.5105], ["O", 0.4676, 0.0217, 0.3251], ["O", 0.7547, 0.5415, 0.5549], ["O", 0.5339, 0.1308, 0.1497], ["O", 0.5491, 0.1733, 0.698], ["O", 0.0133, 0.9188, 0.2511], ["O", 0.5053, 0.9146, 0.8032], ["Nb", 0.4941, 0.8647, 0.4298], ["Ti", 0.6871, 0.2413, 0.792], ["O", 0.9426, 0.3999, 0.4928], ["O", 0.851, 0.8674, 0.8536], ["Ti", 0.2506, 0.2379, 0.5084], ["Nb", 0.0577, 0.0294, 0.3774], ["Ti", 0.1801, 0.4923, 0.6671], ["O", 0.8598, 0.3002, 0.7829], ["Ti", 0.1629, 0.2743, 0.2325], ["O", 0.1196, 0.8979, 0.475], ["O", 0.6746, 0.9248, 0.3694], ["O", 0.1486, 0.56, 0.5212], ["Ti", 0.3457, 0.5579, 0.9453], ["O", 0.4302, 0.7774, 0.2979], ["O", 0.0287, 0.4338, 0.7143], ["Ti", 0.5627, 0.2645, 0.5355], ["O", 0.5172, 0.4234, 0.5098], ["O", 0.7707, 0.1047, 0.162], ["O", 0.2611, 0.3498, 0.635], ["O", 0.4106, 0.1799, 0.5176], ["O", 0.2265, 0.8117, 0.7047], ["Nb", 0.4522, 0.0204, 0.6854], ["O", 0.8287, 0.8058, 0.6003], ["O", 0.1199, 0.2213, 0.8432], ["Ti", 0.0257, 0.7397, 0.2459], ["O", 0.1805, 0.9087, 0.9245], ["O", 0.3313, 0.2691, 0.183], ["O", 0.2881, 0.0569, 0.7437], ["O", 0.7709, 0.1241, 0.9011], ["O", 0.1858, 0.707, 0.2439], ["O", 0.347, 0.3854, 0.9536], ["O", 0.561, 0.2016, 0.9311]]}, "run_times": ["r²SCAN and HSE06 on the channel's crystal in our DFT code (4 atoms): 11 s on 16 vCPUs (Intel Xeon).", "melt, quench and vibrations of the glass with PET-MAD, 6 runs (93 atoms): 1,350 to 1,424 s each on 4 vCPUs (AMD EPYC).", "r²SCAN relaxation of the glass in our DFT code, 6 runs (93 atoms): 85 to 488 s each on 16 vCPUs (AMD EPYC, Intel Xeon).", "levels of the glass in our DFT code, once with HSE06 and twice with dielectric-dependent PBE0, 6 runs (93 atoms): 209 to 400 s each on 16 vCPUs (AMD EPYC, Intel Xeon).", "melt and quench of the insulator on the channel with PET-MAD, 10 runs (270 atoms): 705 to 1,493 s each on 16 vCPUs (AMD EPYC, Intel Xeon).", "r²SCAN relaxation of the stack in our DFT code, 10 runs (360 atoms): 375 to 621 s each on 16 vCPUs (AMD EPYC, Intel Xeon)."]}